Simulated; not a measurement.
{"formula": "LiSr2Fe2N3", "space_group": "C2/c", "property": "refractive index and optical absorption", "method": {"name": "r²SCAN by independent particles, moved to HSE06's gap, without excitons, local fields, phonons or spin–orbit coupling", "program": "dft", "known_error": "We have no test on magnets, and in our tests on 54 other crystals with direct gaps over 1.2 eV, it missed the refractive index measured below the gap by 3% on average."}, "notes": ["In a magnet one shift for all transitions is crude, and those within an ion's own shell, which colour many such crystals, are missing.", "HSE06 can open a false gap in a magnetic chalcogenide, pnictide or intermetallic compound of V, Cr, Fe, Co or Ni that is really a metal, or make a real gap far too wide: in one of our tests three times the measured one.", "The onsets share the error of HSE06's gap. In our tests on 44 magnetic insulators of 3d metals, HSE06 missed the measured gap, mostly an edge of absorption, by 0.7 eV on average, and was usually too wide.", "Coordinates of k are in the reciprocal axes of the conventional cell.", "The remaining notes are on the crystal's structure and ground state.", "r²SCAN can choose the wrong magnetic order, or give one to a crystal that really has none."], "caution": "The crystal's structure or ground state is in some doubt; see the notes after the results.", "structure": {"cell": {"a": 6.56, "b": 11.387, "c": 6.558, "beta": 93.45}, "sites": [["Li", "4e", 0, 0.1855, 0.25], ["Sr", "8f", 0.2452, 0.0664, 0.901], ["Fe", "8f", 0.1305, 0.2956, 0.6076], ["N", "4e", 0, 0.5878, 0.25], ["N", "8f", 0.1375, 0.1389, 0.5152]], "relaxed_in": "r²SCAN", "starting_structure": "a calculated one from the Materials Project"}, "values": {"refractive_index_at_long_wavelengths": 2.79, "electronic_permittivity": 7.76, "refractive_index_at_589_nm": 3.28, "refractive_index_at_589_nm_by_polarisation": {"along b": 2.88, "at 41° from c": 2.95, "at 37° from a": 3.9}, "birefringence_at_long_wavelengths": 0.528, "birefringence_at_589_nm": 1.012, "abbe_number": null, "onset_of_direct_absorption_at_1_per_μm_eV": 1.69, "onset_above_band_gap_eV": 0.24, "onset_of_direct_absorption_at_10_per_μm_eV": 2.05, "direct_absorption_at_589_nm_per_μm": 11, "efficiency_of_an_ideal_solar_cell_0.5_μm_thick_by_direct_absorption_percent": 24.4}, "ground_state": {"method": "r²SCAN", "program": "dft", "energy_above_hull_meV_per_atom": 0, "magnetic_order": "antiferromagnetic"}, "notes_on_the_results": {"notes": ["Every transition is moved up by 0.80 eV, which makes the least direct gap 1.64 eV, as in HSE06. The band gap in HSE06 is 1.45 eV, and without phonons nothing is absorbed between the two.", "The transition across r²SCAN's least direct gap, at a point near k = (0.45, 0.05, −0.44), is weak: its Kane energy 2|p|²/m is 0.01 eV, as a mean over polarisations. The first transition at that point whose mean Kane energy is 1 eV or more lies 1.08 eV higher.", "The polarisations' onsets lie close together: their spread, from where one reaches 1 per μm to where all do, is 0.05 eV.", "Up to 9 eV, the mean ε₂, smoothed, has peaks of 9.2 at 4.2 eV and 5.4 at 6.2 eV.", "Light of 589 nm lies above the direct gap, so the index there is the real part of a complex one, which we haven't tested and which can change fast with the wavelength. The mean index doesn't rise from 656 nm to 486, where it is 3.29 and 3.26, so it has no Abbe number.", "Sunlight (AM1.5G) offers 30.7 mA/cm² above the band gap of 1.45 eV, of which a film 500 nm thick on a mirror, with no reflection at its front, absorbs 23.1 by direct transitions. With only the radiative loss of a perfect absorber with that gap, a film's efficiency would be 24.4%.", "The remaining notes are on the crystal's structure and ground state.", "Without a U, the gap in r²SCAN of a compound with moments on an open d shell can be several times too narrow."]}, "run_times": {"this_property": ["HSE06 single point with band energies (16 atoms, 32 k-points, bands at 5 k-points, spin-polarised): 76 s on 16 vCPUs (AMD EPYC).", "r²SCAN single point with independent-particle optics, 2 runs (16 atoms, 180 k-points, spin-polarised): 73 s (1 k-point for the optics, 62 empty bands) and 15 min (92 empty bands) on 16 vCPUs (AMD EPYC).", "Together these used 4.6 vCPU-hours."]}}